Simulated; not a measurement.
{"material": "amorphous SiO₂/largely crystalline HfO₂ with an oxide layer of 75% Mg and 25% Zr", "family": "dipole layers between amorphous silica and largely crystalline hafnia", "design": {"dopant": "Zr", "codopant": "Mg", "share": 75}, "added_cations_1e14_per_cm2": {"Mg": 5.44, "Zr": 1.81}, "method": "Learned potentials made this structure. NEP89 quenched the two films, and PET-MAD relaxed them, and then, with every mass set to 25 u, melted the middle of the stack at 5000 K, held it at 3200 K for 4.5 ps, cooled it to 1400 K in 9 ps and then to 100 K, and relaxed it. r²SCAN at 500 eV (PAW, Γ point, dipole correction) then relaxed it for up to 12 steps, towards 0.12 eV/Å. Atoms tagged 0 stayed where the potentials put them, and those tagged 2 moved as one body. The undoped stacks' and crystalline oxides' values were calculated beforehand in the DFT code, with the same PAW files. A threshold shift is the vacuum step of a blank, which is the same stack with a layer of HfO₂, less this stack's.", "check_against_measurements": "This method missed its check: for six elements, differences between mean shifts were 0.32 V off, where 0.25 was allowed and predicting no change gives 0.44. That supports a large change's direction, and not its size. The other quantities are unchecked. No measured shift was compared for Zr.", "limits": "There is no silicon channel, gate metal or fixed charge, and the layer was put at the interface by hand. The potentials have no explicit long-range electrostatics. PET-MAD's energies favour large dipoles more than r²SCAN's do, so it probably exaggerates differences between layers. The slab's free faces can set its gap. The melt's height is fixed by an assumed volume for each oxide, which the added thickness mostly repeats.", "note": "This is one small glass. Its step scatters from glass to glass by 0.6 to 1.2 V, depending on the layer, so only the mean of many is a prediction. A state's shares are as the DFT code divides it among the atoms, and another division would give other shares.", "zero_of_the_shifts": "The blank only adds HfO₂ to HfO₂, which should shift nothing, yet its vacuum step lies 0.26 ± 0.05 V from that of the stack with no layer, for an unknown cause. So the zero of these shifts is unsure by about that much, and those from the blank were mostly more negative than the measured ones. This layer's mean shift is negative from the blank and positive from the stack with no layer, so the calculation doesn't show which way it moves a threshold.", "threshold_shift_of_all_cells_V": {"mean": -0.155, "standard_error": 0.074, "cells": 128, "mean_from_the_stack_with_no_layer": 0.11}, "r2SCAN": {"vacuum_step_hafnia_less_silica_eV": -0.864, "slab_gap_eV": 4.514, "highest_filled_state_shares": {"O": 0.95, "Si": 0.0, "Hf": 0.05, "Zr": 0.0, "Mg": 0.0}, "lowest_empty_state_shares": {"O": 0.39, "Si": 0.0, "Hf": 0.61, "Zr": 0.0, "Mg": 0.0}, "threshold_shift_V": -0.813, "largest_force_left_eV_per_angstrom": 0.39, "dopants": {"Mg": {"effective_coordination_number": 4.06, "oxygen_bond_angstrom": 2.012, "share_of_its_oxygens_on_Si": 0.33, "share_of_its_oxygens_on_Hf": 0.71}, "Zr": {"effective_coordination_number": 4.82, "oxygen_bond_angstrom": 2.035, "share_of_its_oxygens_on_Si": 0.3, "share_of_its_oxygens_on_Hf": 0.6}}, "Si_O_Si_bridges": 45, "oxygens_on_one_Si": 7, "O_O_bonds": 0}, "structure_from_the_learned_potentials": {"cell_angstrom": [10.5, 10.5, 28.0], "elements": "O O O O Si O O Si Si Si O O Si O O O O Si Si O O O O O Si Si O Si O O O O O Si Si Si O Si Si Si Si O O O O O O Si O O O O O O O O O O Si Si Si O O Si O O Si O O O Si O O O Hf O O Hf O O O Hf O O Hf O Hf Hf O O O O Hf Hf Hf O O O Hf Hf O O O O O O O Hf Hf Hf Hf O O Hf Hf O O O O Hf O O Hf Hf O Hf O Hf O O O Hf O O O O O O Hf O O O O O O O Zr Mg O O O O O Mg O O Mg Mg Zr Mg O Mg", "tags": "010010111110011101101110100110101000000001110010011010100001000001101110212112121222212221121112211222222211111112221111121121121212121222221211111111111111111111", "positions_angstrom": [[6.782, 2.084, 7.3], [9.782, 8.25, 10.651], [2.41, 1.189, 8.097], [6.141, 0.869, 5.06], [10.147, 8.36, 12.296], [6.708, 7.78, 6.328], [6.615, 4.746, 11.611], [10.35, 0.666, 11.29], [9.732, 4.63, 9.459], [6.242, 8.479, 11.409], [2.394, 2.876, 11.736], [4.824, 8.987, 5.181], [7.979, 6.825, 6.747], [5.204, 2.449, 11.54], [4.971, 5.916, 9.738], [0.398, 4.231, 10.647], [10.348, 5.186, 7.982], [2.425, 0.358, 9.478], [8.682, 7.438, 9.722], [9.706, 1.882, 7.702], [1.224, 0.659, 10.493], [5.419, 9.613, 10.648], [9.018, 5.927, 10.094], [5.014, 4.557, 7.497], [5.051, 0.674, 11.05], [10.426, 5.354, 6.366], [1.465, 5.712, 5.915], [0.855, 3.407, 11.96], [2.259, 9.308, 9.058], [2.702, 5.34, 8.192], [8.637, 3.491, 9.47], [10.083, 3.88, 5.81], [10.39, 2.048, 12.188], [9.359, 0.531, 8.537], [7.016, 2.098, 5.687], [4.957, 0.007, 5.788], [5.346, 5.989, 5.238], [6.513, 0.741, 8.157], [1.21, 9.049, 7.82], [5.143, 7.518, 5.848], [9.977, 2.309, 6.156], [7.233, 7.827, 10.32], [10.142, 10.044, 12.42], [0.9, 3.824, 13.535], [9.336, 6.486, 5.871], [7.905, 10.429, 8.176], [3.695, 0.907, 10.227], [2.366, 6.455, 7.065], [0.948, 1.643, 5.821], [5.355, 7.197, 11.957], [6.201, 1.275, 9.709], [7.331, 5.355, 6.936], [8.934, 7.761, 13.248], [8.602, 1.874, 5.347], [3.873, 3.564, 9.652], [1.222, 7.476, 7.611], [6.362, 3.542, 5.287], [3.753, 7.246, 6.711], [2.174, 0.802, 6.501], [5.362, 5.74, 11.3], [5.979, 4.816, 6.217], [10.334, 9.829, 8.096], [5.356, 10.391, 7.386], [4.13, 4.898, 8.813], [1.809, 9.721, 6.473], [1.032, 7.813, 12.826], [3.832, 3.318, 11.236], [3.577, 0.885, 5.681], [9.232, 0.763, 10.141], [4.179, 4.772, 12.009], [7.642, 8.464, 13.992], [8.545, 7.534, 8.066], [7.633, 5.604, 21.113], [7.274, 2.331, 13.628], [2.382, 6.723, 21.41], [0.545, 4.466, 17.167], [2.423, 6.812, 19.201], [9.384, 1.472, 21.411], [8.193, 9.846, 18.191], [7.631, 8.13, 20.921], [5.921, 6.931, 19.347], [4.132, 4.139, 22.51], [4.123, 2.883, 20.927], [5.882, 8.096, 22.873], [2.381, 1.474, 21.411], [5.613, 9.016, 17.798], [5.884, 6.722, 21.405], [4.131, 9.388, 22.508], [2.384, 5.289, 22.94], [0.687, 6.938, 17.255], [6.577, 7.63, 14.847], [0.629, 8.13, 20.924], [7.521, 8.158, 18.761], [9.456, 5.634, 17.716], [4.008, 2.828, 18.618], [5.885, 5.288, 22.934], [0.63, 2.88, 20.929], [4.296, 6.61, 17.17], [2.344, 5.569, 17.33], [5.883, 1.472, 21.41], [9.383, 2.844, 22.882], [2.379, 8.096, 22.879], [5.882, 0.036, 22.936], [2.383, 0.038, 22.938], [4.131, 0.357, 21.118], [7.631, 2.88, 20.926], [3.331, 3.801, 16.696], [6.186, 5.513, 16.88], [9.527, 0.703, 17.436], [7.493, 1.037, 15.109], [4.188, 7.926, 18.785], [2.42, 5.717, 15.176], [0.742, 1.813, 17.398], [0.632, 9.385, 22.508], [7.633, 9.384, 22.507], [9.383, 0.035, 22.938], [6.047, 4.832, 15.051], [0.381, 9.778, 17.666], [9.409, 7.185, 19.209], [7.545, 3.038, 18.703], [9.386, 4.327, 19.19], [7.633, 0.355, 21.12], [0.698, 3.154, 18.832], [2.652, 3.688, 14.85], [9.381, 8.093, 22.876], [0.876, 8.233, 18.758], [9.287, 1.78, 19.172], [7.634, 4.138, 22.506], [5.897, 1.749, 19.277], [9.381, 5.287, 22.936], [6.898, 9.175, 12.693], [0.633, 4.136, 22.513], [2.446, 4.235, 18.939], [5.881, 2.847, 22.878], [3.976, 1.266, 17.37], [0.633, 0.353, 21.118], [0.634, 5.602, 21.12], [2.381, 2.847, 22.883], [9.384, 6.721, 21.406], [4.124, 8.132, 20.924], [7.726, 6.835, 17.258], [4.131, 5.606, 21.119], [5.704, 4.123, 18.282], [2.336, 1.729, 19.374], [7.941, 4.354, 17.115], [8.174, 9.716, 14.864], [5.971, 3.75, 13.456], [0.254, 1.87, 14.231], [3.43, 9.077, 14.881], [2.697, 9.247, 18.573], [4.299, 2.869, 14.106], [9.444, 1.37, 15.487], [5.623, 0.209, 15.465], [7.013, 3.073, 10.29], [7.424, 1.64, 17.096], [2.117, 1.629, 14.749], [5.221, 8.662, 15.77], [5.787, 0.494, 17.666], [3.848, 0.514, 14.453], [2.215, 7.518, 14.294], [4.556, 0.384, 12.633], [2.183, 0.482, 17.82]]}, "structure_after_r2SCAN": {"cell_angstrom": [10.5, 10.5, 28.0], "elements": "O O O O Si O O Si Si Si O O Si O O O O Si Si O O O O O Si Si O Si O O O O O Si Si Si O Si Si Si Si O O O O O O Si O O O O O O O O O O Si Si Si O O Si O O Si O O O Si O O O Hf O O Hf O O O Hf O O Hf O Hf Hf O O O O Hf Hf Hf O O O Hf Hf O O O O O O O Hf Hf Hf Hf O O Hf Hf O O O O Hf O O Hf Hf O Hf O Hf O O O Hf O O O O O O Hf O O O O O O O Zr Mg O O O O O Mg O O Mg Mg Zr Mg O Mg", "tags": "010010111110011101101110100110101000000001110010011010100001000001101110212112121222212221121112211222222211111112221111121121121212121222221211111111111111111111", "positions_angstrom": [[6.782, 2.084, 7.3], [9.819, 8.357, 10.507], [2.41, 1.189, 8.097], [6.141, 0.869, 5.06], [10.228, 8.47, 12.128], [6.708, 7.78, 6.328], [6.642, 4.869, 11.324], [10.382, 0.799, 11.304], [9.812, 4.652, 9.462], [6.304, 8.503, 11.351], [2.532, 2.924, 11.781], [4.824, 8.987, 5.181], [7.979, 6.825, 6.747], [5.345, 2.557, 11.385], [4.85, 6.015, 9.711], [0.556, 4.228, 10.524], [10.348, 5.186, 7.982], [2.448, 0.369, 9.49], [8.732, 7.434, 9.703], [9.706, 1.882, 7.702], [1.273, 0.702, 10.52], [5.506, 9.615, 10.547], [9.178, 5.967, 10.141], [5.014, 4.557, 7.497], [5.152, 0.684, 10.969], [10.426, 5.354, 6.366], [1.465, 5.712, 5.915], [0.964, 3.481, 11.895], [2.26, 9.321, 9.056], [2.702, 5.34, 8.192], [8.694, 3.546, 9.464], [10.083, 3.88, 5.81], [10.511, 2.175, 12.18], [9.359, 0.531, 8.537], [7.016, 2.098, 5.687], [4.957, 0.007, 5.788], [5.346, 5.989, 5.238], [6.513, 0.741, 8.157], [1.21, 9.049, 7.82], [5.143, 7.518, 5.848], [9.977, 2.309, 6.156], [7.267, 7.738, 10.316], [10.058, 10.115, 12.331], [1.065, 4.142, 13.376], [9.336, 6.486, 5.871], [7.905, 10.429, 8.176], [3.75, 0.901, 10.209], [2.366, 6.455, 7.065], [0.948, 1.643, 5.821], [5.354, 7.28, 11.938], [6.24, 1.282, 9.674], [7.331, 5.355, 6.936], [9.076, 7.689, 13.046], [8.602, 1.874, 5.347], [3.869, 3.564, 9.621], [1.222, 7.476, 7.611], [6.362, 3.542, 5.287], [3.753, 7.246, 6.711], [2.174, 0.802, 6.501], [5.347, 5.846, 11.238], [5.979, 4.816, 6.217], [10.334, 9.829, 8.096], [5.356, 10.391, 7.386], [4.13, 4.898, 8.813], [1.809, 9.721, 6.473], [1.168, 8.04, 12.59], [3.94, 3.345, 11.197], [3.577, 0.885, 5.681], [9.281, 0.865, 10.12], [4.219, 4.825, 11.996], [7.841, 8.418, 13.836], [8.545, 7.534, 8.066], [8.002, 5.962, 20.506], [7.688, 2.282, 13.075], [2.75, 7.081, 20.803], [0.94, 4.824, 16.56], [2.783, 7.139, 18.613], [9.752, 1.829, 20.804], [8.469, 10.233, 17.792], [8.0, 8.488, 20.314], [6.296, 7.226, 18.744], [4.5, 4.497, 21.903], [4.492, 3.24, 20.32], [6.251, 8.453, 22.266], [2.75, 1.832, 20.804], [5.991, 9.345, 17.345], [6.252, 7.079, 20.798], [4.5, 9.746, 21.901], [2.753, 5.647, 22.333], [1.102, 7.332, 16.605], [6.71, 7.589, 14.643], [0.997, 8.487, 20.317], [7.868, 8.473, 18.196], [9.85, 5.996, 17.11], [4.372, 3.185, 17.953], [6.254, 5.645, 22.326], [0.998, 3.238, 20.322], [4.655, 7.016, 16.574], [2.74, 5.927, 16.743], [6.252, 1.83, 20.803], [9.751, 3.202, 22.274], [2.748, 8.454, 22.272], [6.25, 0.394, 22.329], [2.752, 0.396, 22.33], [4.5, 0.715, 20.51], [8.0, 3.238, 20.318], [3.746, 4.186, 16.109], [6.6, 5.933, 16.215], [9.798, 0.966, 16.98], [7.867, 0.991, 14.569], [4.545, 8.263, 18.24], [2.831, 6.084, 14.638], [0.972, 2.211, 16.719], [1.0, 9.743, 21.901], [8.001, 9.742, 21.899], [9.752, 0.392, 22.331], [6.486, 4.99, 14.527], [0.74, 10.157, 17.216], [9.815, 7.523, 18.611], [7.866, 3.407, 18.064], [9.768, 4.691, 18.574], [8.001, 0.713, 20.512], [1.046, 3.514, 18.229], [3.13, 4.085, 14.238], [9.75, 8.451, 22.269], [1.258, 8.553, 18.178], [9.658, 2.158, 18.615], [8.002, 4.496, 21.899], [6.22, 2.111, 18.644], [9.75, 5.645, 22.328], [7.046, 9.188, 12.601], [1.001, 4.494, 21.906], [2.823, 4.57, 18.334], [6.25, 3.205, 22.271], [4.301, 1.57, 16.648], [1.001, 0.711, 20.511], [1.003, 5.96, 20.512], [2.75, 3.204, 22.276], [9.753, 7.079, 20.799], [4.492, 8.49, 20.316], [8.176, 7.2, 16.672], [4.5, 5.964, 20.511], [6.067, 4.483, 17.649], [2.684, 2.074, 18.721], [8.325, 4.727, 16.517], [8.429, 9.593, 14.748], [6.397, 3.719, 13.102], [0.621, 2.523, 14.594], [3.563, 9.443, 14.74], [3.071, 9.585, 17.991], [4.78, 2.95, 13.904], [9.771, 1.288, 14.984], [6.023, 0.32, 15.093], [7.014, 3.128, 10.098], [7.79, 1.964, 16.47], [2.491, 2.109, 14.49], [5.37, 8.834, 15.391], [6.169, 0.802, 17.11], [4.141, 0.882, 14.411], [2.386, 7.934, 14.046], [4.823, 0.494, 12.553], [2.482, 0.809, 17.23]]}, "run_times": ["melt and quench of 2 cells with the learned potential PET-MAD, 64 runs (162 atoms): 2,016 to 4,498 s each on 4 vCPUs (AMD EPYC, Intel Xeon).", "r²SCAN relaxation, 128 runs (162 atoms): 100 to 1,011 s each on 16 vCPUs (AMD EPYC, Intel Xeon).", "HSE06 single point, 4 runs (162 atoms): 415 to 846 s each on 16 vCPUs (AMD EPYC, Intel Xeon)."]}